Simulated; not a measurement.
{"formula": "V5Mo", "space_group": "C2/m", "property": "relaxed structure and formation energy", "method": {"name": "r²SCAN", "program": "dft", "known_error": "On magnetic metals in our tests, it missed measured formation enthalpies by 0.08 eV per atom and volumes by 2% on average. Its competing phases and elements may have used one too. Put on one zero, their energies agreed within 0.13 meV per atom in nine of ten, but about one magnetic run in fifty ended in another state."}, "notes": ["A learned potential took the relaxation's first steps, and DFT finished it. No distortion of lower symmetry was looked for, except any that an order of spins or orbitals brings, so the crystal may be unstable against one.", "The hull is built from a list of measured and predicted phases of these elements, in the same method. Most of those were relaxed by a learned potential and then loosely by DFT, which in a few left the potential's cell as it was.", "In our tests the cohesive energies of 22 transition metals missed by 0.4 eV per atom on average, and a compound carries its elements' errors in proportion.", "The states at the Fermi level are averaged over about 0.1 eV.", "A label such as V1 counts that element's sites, in the structure's order.", "The formation energy is relative to bcc V and bcc Mo."], "caution": "Some of these results are doubtful; see the notes after them.", "structure": {"cell": {"a": 9.078, "b": 4.224, "c": 5.341, "beta": 126.08}, "sites": [["V", "2a", 0, 0, 0], ["V", "4i", 0.3316, 0, 0.6764], ["V", "4i", 0.3352, 0, 0.1754], ["Mo", "2c", 0, 0, 0.5]], "relaxed_in": "r²SCAN", "before_relaxation": {"source": "a calculated one from the Alexandria database", "space_group": "C2/m", "cell": {"a": 9.07, "b": 4.26, "c": 5.301, "beta": 125.62}, "sites": [["V", "2a", 0, 0, 0], ["V", "4i", 0.3309, 0, 0.6731], ["V", "4i", 0.3358, 0, 0.1734], ["Mo", "2c", 0, 0, 0.5]]}}, "values": {"formation_energy_eV_per_atom": -0.061, "energy_above_hull_meV_per_atom": 3, "cohesive_energy_eV_per_atom": 4.89, "band_gap_eV": 0.0, "states_at_fermi_level_per_eV_per_atom": 1.11, "unenhanced_sommerfeld_coefficient_mJ_per_K2_per_mol_of_atoms": 2.62, "density_g_per_cm3": 7.04, "volume_Å3_per_atom": 13.79, "magnetic_order": "antiferromagnetic", "kind_of_order_is_decided_in_this_method": true, "net_moment_μB_per_formula_unit": 0.0, "dimensions_of_bonding": 3, "is_polar": false, "nearest_neighbours_Å": {"V–Mo": 2.57, "V–V": 2.58}, "neighbours": {"V1": "12 V (6 at 2.58 to 2.60 and 6 at 3.04 to 3.05 Å) and 2 Mo at 2.67 Å", "V2": "3 Mo (1 at 2.57 and 2 at 3.06 Å) and 11 V at 2.58 to 3.05 Å", "V3": "3 Mo (2 at 2.58 and 1 at 3.06 Å) and 11 V at 2.60 to 3.04 Å", "Mo": "14 V (8 at 2.57 to 2.67 and 6 at 3.06 Å)"}, "lowest_mixture_of_other_formulas": [{"formula": "V14Mo", "space_group": "P-1", "share_of_atoms": 0.7, "formation_energy_eV_per_atom": -0.04, "structure_is_from": "our own calculations"}, {"formula": "V3Mo2", "space_group": "R-3m", "share_of_atoms": 0.3, "formation_energy_eV_per_atom": -0.121, "structure_is_by_analogy": true}], "energy_above_that_mixture_meV_per_atom": 3}, "notes_on_the_results": {"notes": ["Another structure of this formula, one built by analogy with a form of VW₄Mo, in space group P-3m1, is level with the crystal, and has nearly the same volume.", "DFT often gives a metal weak moments that the real one lacks, so this one's may not be real."]}, "run_times": {"relaxation_and_ground_state": ["The learned potential PET-OMat, first guess at the structure, which DFT may not use (6 atoms): 9 s on 4 vCPUs (AMD EPYC).", "r²SCAN single point, 10 runs (6 atoms): from 9 s (400 k-points, light settings) to 35 s (400 k-points, spin-polarised, light settings) on 4 vCPUs (AMD EPYC), summing to 2.8 min.", "r²SCAN single point, 6 runs (spin-polarised): from 10 s (6 atoms, 1,152 k-points) to 19 s (12 atoms, 210 k-points, light settings) on 16 vCPUs (AMD EPYC), summing to 93 s.", "r²SCAN relaxation, 10 runs (6 atoms): from 9 s (480 k-points, 8 steps) to 34 s (1,152 k-points, spin-polarised, 5 steps) on 16 vCPUs (AMD EPYC), summing to 3.7 min.", "r²SCAN single point, 6 runs (6 atoms, 400 k-points, spin-polarised, light settings): 79 s to 5.2 min each on 4 vCPUs (AMD EPYC), summing to 17 min.", "r²SCAN single point, 18 runs (12 atoms, spin-polarised, light settings): from 17 s (200 k-points) to 85 s (240 k-points) on 16 vCPUs (AMD EPYC), summing to 16 min.", "r²SCAN single point with band energies (6 atoms, 1,152 k-points, bands at 661 k-points, spin-polarised): 33 s on 16 vCPUs (AMD EPYC).", "Together these used 7.0 vCPU-hours."]}}